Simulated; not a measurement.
{"formula": "LaIr2Sn2", "space_group": "I4/mmm", "property": "Bader charges", "method": {"name": "r²SCAN, with Bader's analysis of the density", "program": "our DFT code", "known_error": "In our tests on over 100 crystals, our DFT code's and VASP's mean charges of an element differed by 0.01 e in the median, and by about 0.3 e at most, in perchlorates, where our DFT code's match a calculation with all the electrons."}, "notes": ["A Bader charge is not an oxidation state: in a salt it's usually smaller, and in an alloy it also counts how the atoms share the space.", "Our own script averages the atoms' charges, and gives any maximum of the density on a bond between two like atoms of a non-metal or metalloid to those atoms.", "Electrons between the atoms, as in an electride, count as an atom's unless the density has a maximum there.", "The values leave out spin–orbit coupling."], "caution": "The crystal's structure or ground state is in some doubt; see the notes after the results.", "structure": {"cell": {"a": 4.486, "c": 10.983}, "sites": [["La", "2a", 0, 0, 0], ["Ir", "4e", 0, 0, 0.386], ["Sn", "4d", 0, 0.5, 0.25]], "relaxed_in": "r²SCAN", "starting_structure": "a calculated one from the Alexandria database"}, "values": {"mean_charges_e": {"La": 1.66, "Ir": -1.32, "Sn": 0.49}, "mean_basin_volumes_Å3": {"La": 22.0, "Ir": 25.0, "Sn": 19.3}}, "ground_state": {"method": "r²SCAN", "program": "our DFT code", "energy_above_hull_meV_per_atom": 65, "magnetic_order": "none"}, "notes_on_the_results": {"notes": ["The remaining notes are on the crystal's structure and ground state.", "The crystal lies 65 meV per atom above another structure of this formula, one built by analogy with a form of LaIr₂Ge₂, in space group P4/nmm."]}, "run_times": {"this_property": ["Our DFT code, r²SCAN single point with Bader charges (5 atoms, 864 k-points): 19 s on 4 vCPUs (Intel Xeon)."]}}